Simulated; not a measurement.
{"what": "The passage of one Cu atom through monolayer h-BN with a four-atom hole (one N and its three neighbours) whose 6 rim atoms each carry one H.", "series": ["Metals through monolayer h-BN with a four-atom hole (one N and its three neighbours) whose 6 rim atoms each carry one H (the metal changes)", "Cu through openings in monolayer h-BN (the opening changes)"], "method": "Plane-wave PAW DFT in our DFT code, with a smooth cutoff about 510 eV, Gaussian smearing of 0.01 eV, a dipole correction and a search for lower electronic states at each minimum and top. Structures, and every value that names no other method, are from r²SCAN+rVV10 on Γ alone, at its own lattice constant. The values of HSE06+rVV10, rev-vdW-DF2, RPBE are single points at those structures, and not their own minima or saddles. HSE06's rVV10 has our DFT code's own fitted damping. RPBE has no dispersion. The periodic cell is neutral, with one guest, and the sheet free-standing, with no substrate, metal film or field. Energies are static, with no zero-point or thermal terms, and with collinear spin and no spin–orbit coupling.", "search": "The learned potential PET-MAD-S 1.6 proposed the structures: it dropped the atom on up to ten spots of each face (or of one, where they're alike) and put it at 16 random places in the sheet, all within 3.1 Å of the defect's middle, and relaxed 4 ways through, of which 1 had its minima relaxed in DFT. The minima and tops given here were then relaxed in r²SCAN+rVV10, with every atom free and the cell fixed, the tops by a climbing elastic band. The atom was also dropped into the widest channel in r²SCAN+rVV10 itself. The path is the lowest over all those hops, which may be joined through copies by symmetry. Hops that looked far lower than the highest weren't climbed. No path was tried on which the atom stays behind in place of one of the sheet's, so a lower route may exist.", "lab_check": "The barriers are unchecked, as we found no measured one for a metal's passage through a known opening. Against related measurements, mostly on supported sheets or bulk crystals, r²SCAN+rVV10 missed two of our marks. Taking a top under the free atom's energy plus 0.3 eV as passable, it gave 4 of 5 reported outcomes (3 of them inferred with DFT's help), but not the only one that was blocked, Au at bilayer silica. For K on graphene it gave a binding 46% (0.46 eV) stronger, and a height just over 7% lower, than those on graphite, against marks of 25% and 7%. It met our marks on 6 bond lengths in graphene's holes (1.2% off on average; 4 are EXAFS fits of N-doped carbon powders) and on adatoms' sites and magnetism (5 of 6 right, but not Co's site).", "known_errors": "The search can miss a lower path or minimum. A second one, with other random starts and twice the effort, moved 5 of 58 random cases' barriers by over 0.1 eV: one down by 0.4 eV (53%), and four up by 8 to 14%. Another learned potential led DFT to a barrier over 0.1 eV lower in 2 of 27 (by 4 to 5%), and to such a deeper minimum in 1 of 28 (by 7% of its binding). Cells about twice as large moved 10 barriers by 0.05 eV on average (1.5% of their mean, but 45% of the smallest), and their binding energies by up to 7%, though the cases that depend most on the k-mesh weren't among them. In 4 cases VASP, on the same structures, differed by up to 0.02 eV in the barrier (at most 8%) and up to 0.13 eV in the binding energy (29% of that one).", "definitions": "A minimum counts if the guest has pulled none of the sheet's atoms from its place and lies within 3.9 Å of the defect's axis, or else only where no other was found. A landing is the lowest such one that an atom dropped from that side relaxed into, which can lie within the sheet, or at which the proposed paths stopped at over 0.5 Å from the middle on that side, if the way from there has the same top. A barrier is the path's top over that landing, so it leaves out the energy to get away again afterwards. The binding energy is the free atom's and the empty sheet's, less that of the deepest minimum that counts, which needn't lie on the path. A height is over the sheet's middle plane, as that lies about the atom. The solid metal is fcc Cu.", "empty_sheet": {"cell": "B33N35H6", "unstrained_lattice_constant_A": 2.499, "faces_are_alike": true, "widest_straight_channel_radius_to_the_nuclei_A": 1.78, "buckling_A": 1.79, "cell_moment_muB": {"r²SCAN+rVV10": 0.0, "HSE06+rVV10": 0.0, "rev-vdW-DF2": 0.0, "RPBE": 0.0}, "highest_filled_and_lowest_empty_level_from_the_upper_vacuum_eV": {"r²SCAN+rVV10": [-5.99, -0.99], "HSE06+rVV10": [-6.55, -1.15]}, "about": "This is the lowest form that was found from starts near the plain cut. One whose atoms have hopped to other sites could be lower.", "largest_move_as_the_opening_relaxed_A": 1.51}, "free_atom_moment_muB": {"r²SCAN+rVV10": 1.0, "HSE06+rVV10": 1.0, "rev-vdW-DF2": 1.0, "RPBE": 1.0}, "energies": {"barrier_from_above_eV": {"r²SCAN+rVV10": 0.66, "HSE06+rVV10": 0.71, "rev-vdW-DF2": 0.69, "RPBE": 0.74}, "binding_energy_eV": {"r²SCAN+rVV10": 0.66, "HSE06+rVV10": 0.31, "rev-vdW-DF2": 0.42, "RPBE": -0.06}, "top_over_the_free_atom_eV": {"r²SCAN+rVV10": -0.01, "HSE06+rVV10": 0.4, "rev-vdW-DF2": 0.26, "RPBE": 0.8}, "deepest_minimum_over_the_solid_metal_eV": {"r²SCAN+rVV10": 3.47}, "top_over_the_solid_metal_eV": {"r²SCAN+rVV10": 4.13}, "deepest_minimum_over_an_adatom_on_the_perfect_sheet_eV": {"r²SCAN+rVV10": -0.08, "HSE06+rVV10": -0.05, "rev-vdW-DF2": -0.08, "RPBE": -0.06}, "top_over_an_adatom_on_the_perfect_sheet_eV": {"r²SCAN+rVV10": 0.57, "HSE06+rVV10": 0.66, "rev-vdW-DF2": 0.61, "RPBE": 0.69}}, "agreement": {"barrier_from_above": "The 4 functionals span 0.08 eV (12% of r²SCAN+rVV10's value), and agree on the sign.", "binding_energy": "The 4 functionals span 0.72 eV (109% of r²SCAN+rVV10's value), and differ in sign.", "top_over_the_free_atom": "The 4 functionals span 0.81 eV, and differ in sign."}, "rates": {"about": "log₁₀ of the passages a second of an atom at the upper landing, by Arrhenius's law with an assumed, and not calculated, attempt frequency of 10¹³ per second. It leaves out getting away on the far side, and the atom's leaving by easier ways.", "at_100_C": {"r²SCAN+rVV10": 4.1, "HSE06+rVV10": 3.4, "rev-vdW-DF2": 3.7, "RPBE": 3.0, "spread_in_decades": 1.1}, "at_400_C": {"r²SCAN+rVV10": 8.1, "HSE06+rVV10": 7.7, "rev-vdW-DF2": 7.8, "RPBE": 7.5, "spread_in_decades": 0.6}}, "landing_from_above": {"height_A": 1.97, "nearest_neighbours_A": {"N": [2.12], "B": [2.37]}, "guest_hirshfeld_moment_muB": 0.76, "guest_bader_charge_e": 0.01, "largest_move_of_a_sheet_atom_A": 0.25, "cell_moment_muB": {"r²SCAN+rVV10": 1.0, "HSE06+rVV10": 1.0, "rev-vdW-DF2": 1.0, "RPBE": 1.0}, "highest_filled_and_lowest_empty_level_from_the_upper_vacuum_eV": {"r²SCAN+rVV10": [-4.44, -2.92], "HSE06+rVV10": [-4.45, -2.6]}}, "top_of_the_path": {"height_A": -0.0, "nearest_neighbours_A": {"H": [2.05, 2.05], "N": [2.15, 2.15]}, "guest_hirshfeld_moment_muB": 0.49, "guest_bader_charge_e": 0.07, "largest_move_of_a_sheet_atom_A": 0.75, "cell_moment_muB": {"r²SCAN+rVV10": 1.0, "HSE06+rVV10": 1.0, "rev-vdW-DF2": 1.0, "RPBE": 1.0}, "highest_filled_and_lowest_empty_level_from_the_upper_vacuum_eV": {"r²SCAN+rVV10": [-3.58, -2.2], "HSE06+rVV10": [-3.67, -1.96]}, "energy_of_bending_the_sheet_alone_eV": 0.67}, "path": {"about": "From above to below, in r²SCAN+rVV10. Energies count from the landing from above, and the images' include the smearing's entropy.", "steps": [{"minimum_eV": 0.0, "height_A": 1.97, "nearest_neighbours_A": {"N": [2.12], "B": [2.37]}}, {"hop": "climbed", "top_eV": 0.66, "images_height_A": [1.97, 1.67, 1.06, -0.0, -1.05, -1.54, -1.93, -1.79, -1.89], "images_eV": [0.0, 0.07, 0.44, 0.66, 0.44, 0.15, 0.0, 0.06, 0.05], "images_cell_moment_muB": [1.0, 1.0, 1.0, 1.0, 1.0, 1.0, 1.0, 1.0, 1.0], "its_dips_relaxed": [{"minimum_eV": 0.0, "height_A": -1.97, "nearest_neighbours_A": {"N": [2.12], "B": [2.37]}}]}, {"minimum_eV": 0.05, "height_A": -1.89, "nearest_neighbours_A": {"H": [2.14], "N": [2.15], "B": [2.34]}}, {"hop": "climbed", "top_eV": 0.08, "images_height_A": [-1.89, -1.78, -1.8, -1.9, -1.97], "images_eV": [0.05, 0.08, 0.06, 0.01, 0.0], "images_cell_moment_muB": [1.0, 1.0, 1.0, 1.0, 1.0]}, {"minimum_eV": 0.0, "height_A": -1.97, "nearest_neighbours_A": {"N": [2.12], "B": [2.37]}}], "crosses_this_far_from_the_axis_A": 0.9}, "structures": {"about": "Cartesian positions in Å, from r²SCAN+rVV10, of the guest and of 24 of the sheet's atoms about its way.", "cell": [[14.996, 0.0, 0.0], [-7.498, 12.987, 0.0], [0.0, 0.0, 14.0]], "empty": ["B -2.49 2.89 -0.25", "N -1.26 2.27 -0.64", "B 1.25 -3.62 0.19", "N 1.32 -2.20 0.01", "N 2.57 -0.04 -0.01", "B 0.00 2.96 -0.64", "N 1.26 2.33 -0.90", "N 0.00 4.36 -0.31", "B 2.54 -1.47 0.00", "B 3.76 0.72 -0.18", "B 2.51 2.92 -0.52", "N -3.78 -2.18 0.30", "B -3.75 0.71 0.24", "N -2.59 -0.04 0.63", "N -3.72 2.15 -0.01", "B -1.27 -3.64 0.52", "B -2.57 -1.48 0.64", "N -1.39 -2.25 0.89", "H -0.58 -1.79 1.28", "H -1.76 0.47 0.88", "H -1.28 1.29 -0.89", "H 1.27 1.40 -1.28", "H 1.71 0.46 0.17", "H 0.46 -1.71 -0.17"], "landing_from_above": ["Cu -0.45 2.06 1.53", "B -2.50 2.89 -0.13", "N -1.22 2.23 -0.43", "B 1.25 -3.61 0.24", "N 1.32 -2.19 0.14", "N 2.57 -0.03 0.08", "B 0.03 2.95 -0.61", "N 1.27 2.32 -0.93", "N 0.01 4.37 -0.37", "B 2.54 -1.45 0.08", "B 3.76 0.73 -0.16", "B 2.52 2.92 -0.55", "N -3.78 -2.19 0.26", "B -3.76 0.70 0.31", "N -2.63 -0.07 0.73", "N -3.72 2.15 0.09", "B -1.28 -3.64 0.54", "B -2.59 -1.50 0.68", "N -1.42 -2.27 0.96", "H -0.64 -1.82 1.41", "H -1.82 0.42 1.12", "H -1.28 1.25 -0.70", "H 1.28 1.34 -1.18", "H 1.74 0.46 0.37", "H 0.46 -1.68 0.03"], "top_of_the_path": ["Cu -0.74 0.43 0.00", "B -2.49 2.90 -0.31", "N -1.28 2.31 -0.88", "B 1.26 -3.61 0.29", "N 1.33 -2.20 0.11", "N 2.57 -0.05 -0.11", "B 0.02 3.00 -0.82", "N 1.27 2.39 -1.12", "N 0.01 4.36 -0.36", "B 2.55 -1.47 0.00", "B 3.76 0.72 -0.29", "B 2.53 2.94 -0.66", "N -3.77 -2.19 0.36", "B -3.76 0.71 0.31", "N -2.64 -0.05 0.88", "N -3.69 2.13 0.00", "B -1.28 -3.66 0.66", "B -2.59 -1.51 0.82", "N -1.43 -2.30 1.12", "H -0.61 -1.80 1.43", "H -2.06 0.43 1.57", "H -1.40 1.57 -1.57", "H 1.26 1.43 -1.43", "H 1.67 0.39 0.02", "H 0.49 -1.64 -0.02"]}, "run_times": ["relaxation with r²SCAN+rVV10 in our DFT code (2 atoms): 4 s on 8 vCPUs (AMD EPYC).", "starting structures, relaxed by the learned potential PET-MAD-S 1.6 (74 atoms): 88 s on 4 vCPUs (AMD EPYC).", "r²SCAN+rVV10 relaxations in our DFT code, with searches for lower electronic states, 20 runs (74 to 75 atoms): 35 to 115 s each on 16 vCPUs (AMD EPYC).", "a search for resting places and paths, by the learned potential PET-MAD-S 1.6 (75 atoms): 846 s on 8 vCPUs (Intel Xeon).", "r²SCAN+rVV10 climbing elastic band in our DFT code, with a search for lower electronic states at its top, 2 runs (75 atoms): 201 to 388 s each on 16 vCPUs (AMD EPYC).", "single points in our DFT code, with searches for lower electronic states, by r²SCAN+rVV10, rev-vdW-DF2, RPBE, 4 runs (1 to 75 atoms): 37 to 101 s each on 16 vCPUs (AMD EPYC).", "HSE06+rVV10 single point in our DFT code, started from r²SCAN+rVV10's, with searches for lower electronic states, 4 runs (1 to 75 atoms): 18 to 32 s each on one H200.", "single points in our DFT code, with searches for lower electronic states, by r²SCAN+rVV10 (74 atoms): 19 s on 16 vCPUs (AMD EPYC).", "r²SCAN+rVV10 relaxation of the solid metal in our DFT code (1 atoms): 9 s on 8 vCPUs (AMD EPYC)."]}